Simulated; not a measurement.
{"formula": "Rb2BiMoO4(PO4)", "space_group": "Ibca", "property": "effective masses", "method": {"name": "r²SCAN without spin–orbit coupling or phonons, as the bare bands' conductivity masses, averaged over each edge's carriers at 300 K", "program": "The DFT code and BoltzTraP2 26.3.1"}, "notes": ["A carrier's mass is the harmonic mean over directions.", "The distance to the next band is the least at one k-point, among the states within 0.1 eV of the edge.", "Spin–orbit coupling on its heavy atoms can change the masses markedly.", "Values are capped at 50 mₑ. A heavier mass is only rough, and the interpolation's noise can make it far too light.", "Coordinates of k are in the reciprocal axes of the conventional cell.", "The remaining notes are on the crystal's structure and ground state.", "With spin–orbit coupling a gap in r²SCAN is usually too narrow, so it needn't be nearer the real one than the gap without."], "caution": "Some of these results are doubtful; see the notes after them.", "structure": {"cell": {"a": 7.096, "b": 12.512, "c": 20.505}, "sites": [["Rb", "16f", 0.0352, 0.0829, 0.1572], ["Bi", "8d", 0.25, 0.3313, 0], ["Mo", "8e", 0, 0.25, 0.3371], ["P", "8d", 0.25, 0.0728, 0], ["O", "16f", 0.0604, 0.1397, 0.7885], ["O", "16f", 0.0814, 0.15, 0.0101], ["O", "16f", 0.2012, 0.2175, 0.3859], ["O", "16f", 0.224, 0.0008, 0.5594]], "relaxed_in": "r²SCAN", "starting_structure": "a calculated one from the Materials Project"}, "values": {"electron_mass_mₑ": 4.0, "electron_masses_by_direction_mₑ": {"along a": 1.9, "along b": 4.8, "along c": "over 50"}, "electron_density_of_states_mass_mₑ": 3.9, "effective_density_of_conduction_states_at_300_K_per_cm3": 1.9e+20, "conduction_bottom_at": "zone-boundary point k = (0, 0, 1)", "distance_to_the_next_conduction_band_eV": 0.0, "hole_mass_mₑ": 2.3, "hole_masses_by_direction_mₑ": {"along a": 0.82, "along b": 12, "along c": "over 50"}, "hole_density_of_states_mass_mₑ": 8.0, "effective_density_of_valence_states_at_300_K_per_cm3": 5.7e+20, "valence_top_at": "near k = (0.45, 0.03, 0.06)", "distance_to_the_next_valence_band_eV": 0.0}, "ground_state": {"method": "r²SCAN", "program": "dft", "energy_above_hull_meV_per_atom": 0, "magnetic_order": "none"}, "notes_on_the_results": {"notes": ["Electrons, whose edge lies at the zone-boundary point k = (0, 0, 1): 1.91 mₑ along a, 4.85 along b and 58 along c, with a harmonic mean of 4.02. Their density-of-states mass, with all bands and valleys, is 3.88 mₑ. At the edge's own wavevector, the next band lies 0.11 eV higher. Among the states within 0.1 eV of the edge, that vertical distance falls to zero.", "Holes, whose edge lies at a point near k = (0.45, 0.03, 0.06): 0.82 mₑ along a, 12.4 along b and 1100 along c, with a harmonic mean of 2.31. Their density-of-states mass, with all bands and valleys, is 8.03 mₑ. At the edge's own wavevector, the next band lies 0.06 eV lower. Among the states within 0.1 eV of the edge, that vertical distance falls to zero.", "The remaining notes are on the crystal's structure and ground state.", "The ground state's band edges weren't searched for again with spin–orbit coupling, so its gap with that may be too wide.", "Without spin–orbit coupling, a wide gap in r²SCAN of an oxide of Bi is typically within about 10% of the measured edge of absorption."], "on_the_method": {"known_error": "We have no test on bands as narrow as its electrons', whose masses depend strongly on the functional, and whose real carriers often hop as small polarons."}}, "run_times": {"this_property": ["r²SCAN single point with band energies, 7 runs (52 atoms, 16 k-points): from 7 s (bands at 1 k-point) to 4.0 min (bands at 320 k-points) on 16 vCPUs, summing to 15 min.", "BoltzTraP2, band interpolation and Boltzmann transport (52 atoms, 14 bands, 570 irreducible k-points): 11 s on 4 vCPUs (AMD EPYC).", "Together these used 3.9 vCPU-hours."]}}